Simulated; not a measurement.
{"material": "amorphous Hf₀.₆Sr₀.₄O₁.₆ on 4H-SiC", "family": "amorphous insulators on GaN and silicon carbide", "design": {"channel": "4H-SiC", "host": "Hf", "guest": "Sr", "share": 0.4, "nitrogen": 0}, "what": "one periodic stack of amorphous Hf₀.₆Sr₀.₄O₁.₆ and 4H-SiC(0001), with two interfaces", "formula": "Hf21Sr14C120H24O68Si120", "method": "Quenched from the melt with the learned potential PET-MAD, and partly relaxed in r²SCAN with the channel's inner planes held. The barriers use this stack's line-up, HSE06 edges for the channel, and dielectric-dependent PBE0 edges for the vibrating glass. The channel is two mirrored halves, whose backs are capped with hydrogen and face each other across a gap.", "check_against_measurements": {"summary": "Barriers for holes were compared with 18 photoemission values from three groups, mostly of simple oxides on GaN. A change of insulator within one group's values was 0.63 eV off, against 1.03 eV for predicting no change, but among the metal oxides alone it was hardly better than predicting no change. Barriers for electrons failed the same check (1.6 eV off, no better than no change), and oxynitrides, the interface's own dipole and the other properties are unchecked.", "properties": {"barrier for holes": {"bar": "missed, with an error in a change of 0.63 eV, where 0.5 was allowed and predicting no change gives 1.03", "least_change_taken_as_resolved": "0.65 eV"}}, "failed": {"barrier for electrons": "an error in a change of 1.63 eV, against a bar of 0.50 and 1.60 for predicting no change"}}, "known_limit": "Against 12 measured cases on GaN and SiC, ten of this method's conduction edges were within about 0.8 eV, as often high as low. MgO's was about 3 eV too low, and that of an oxide of Al and Ti 1.5 eV too high. So a change in the barrier for electrons between insulators was no better than predicting none.", "caveats": ["By our own rule, a cell is partly crystallised if its cations' strongest Bragg peak is over half a perfect crystal's. Glassy ones have 0.15 to 0.4 of it, and some lie between.", "The hybrid's gaps of these glasses can miss those of real films by about 2 eV either way. Silica's is 9.9 eV against a measured 8.9 (Afanas'ev and Stesmans, 2000), and MgO's barriers on GaN are 2.3 eV for holes and 0.1 for electrons, against a measured 1.2 and 2.8 (Supardan and colleagues, 2019)."], "against_photoemission": "This very pair wasn't compared. In the check's HfO₂ on 4H-SiC, the insulator's conduction edge over the channel's valence edge is 0.23 eV above one group's measured value, and the barrier for holes is 0.57 eV above one group's measured value. This design may miss by another amount.", "quench_ps": 13.8, "partly_crystallised": false, "strongest_bragg_peak_of_the_cations": 0.434, "barriers_ev": {"electrons": 0.595, "holes": 2.186}, "r2scan_gap_at_one_k_point_ev": 1.126, "largest_force_left_ev_angstrom": 0.092, "structure_from_learned_potential": {"lattice_angstrom": [[9.228, 5.328, 0.0], [-9.228, 5.328, 0.0], [0.0, 0.0, 45.855]], "sites_fractional": [["Si", 0.0038, 0.5058, 0.5992], ["Si", 0.1651, 0.8334, 0.6001], ["Si", 0.0022, 0.0013, 0.6001], ["Si", 0.1682, 0.3405, 0.596], ["Si", 0.3343, 0.6699, 0.5973], ["Si", 0.3314, 0.1707, 0.5879], ["Si", 0.5037, 0.5097, 0.597], ["Si", 0.6671, 0.8399, 0.5968], ["Si", 0.4995, 0.0026, 0.5989], ["Si", 0.6607, 0.3304, 0.5988], ["Si", 0.8316, 0.6703, 0.5993], ["Si", 0.8314, 0.1702, 0.6003], ["C", 0.1681, 0.6713, 0.5841], ["C", 0.3307, 0.0014, 0.5845], ["C", 0.1637, 0.1692, 0.5833], ["C", 0.3361, 0.505, 0.5829], ["C", 0.4989, 0.837, 0.5837], ["C", 0.4996, 0.3391, 0.5834], ["C", 0.6691, 0.6722, 0.5834], ["C", 0.8373, 0.0056, 0.585], ["C", 0.6653, 0.1678, 0.5844], ["C", 0.8315, 0.5011, 0.586], ["C", 0.0005, 0.8346, 0.5854], ["C", 0.9987, 0.3368, 0.5846], ["Si", 0.1664, 0.6673, 0.5431], ["Si", 0.3326, 0.9988, 0.5423], ["Si", 0.1647, 0.1665, 0.5417], ["Si", 0.334, 0.5016, 0.5423], ["Si", 0.5, 0.8342, 0.5428], ["Si", 0.501, 0.3352, 0.5417], ["Si", 0.6675, 0.668, 0.5427], ["Si", 0.8341, 0.0011, 0.5436], ["Si", 0.6672, 0.1667, 0.5434], ["Si", 0.8334, 0.5001, 0.5438], ["Si", 0.9995, 0.8328, 0.5436], ["Si", 0.9989, 0.334, 0.5433], ["C", 0.1667, 0.5, 0.5291], ["C", 0.3333, 0.8333, 0.5291], ["C", 0.1667, 1.0, 0.5291], ["C", 0.3333, 0.3333, 0.5291], ["C", 0.5, 0.6667, 0.5291], ["C", 0.5, 0.1667, 0.5291], ["C", 0.6667, 0.5, 0.5291], ["C", 0.8333, 0.8333, 0.5291], ["C", 0.6667, 1.0, 0.5291], ["C", 0.8333, 0.3333, 0.5291], ["C", 0.0, 0.6667, 0.5291], ["C", 0.0, 0.1667, 0.5291], ["Si", 0.1667, 0.5, 0.4878], ["Si", 0.3333, 0.8333, 0.4878], ["Si", 0.1667, 1.0, 0.4878], ["Si", 0.3333, 0.3333, 0.4878], ["Si", 0.5, 0.6667, 0.4878], ["Si", 0.5, 0.1667, 0.4878], ["Si", 0.6667, 0.5, 0.4878], ["Si", 0.8333, 0.8333, 0.4878], ["Si", 0.6667, 1.0, 0.4878], ["Si", 0.8333, 0.3333, 0.4878], ["Si", 0.0, 0.6667, 0.4878], ["Si", 0.0, 0.1667, 0.4878], ["C", 0.1667, 0.6667, 0.4741], ["C", 0.3333, 0.0, 0.4741], ["C", 0.1667, 0.1667, 0.4741], ["C", 0.3333, 0.5, 0.4741], ["C", 0.5, 0.8333, 0.4741], ["C", 0.5, 0.3333, 0.4741], ["C", 0.6667, 0.6667, 0.4741], ["C", 0.8333, 0.0, 0.4741], ["C", 0.6667, 0.1667, 0.4741], ["C", 0.8333, 0.5, 0.4741], ["C", 0.0, 0.8333, 0.4741], ["C", 0.0, 0.3333, 0.4741], ["Si", 0.1667, 0.6667, 0.4329], ["Si", 0.3333, 0.0, 0.4329], ["Si", 0.1667, 0.1667, 0.4329], ["Si", 0.3333, 0.5, 0.4329], ["Si", 0.5, 0.8333, 0.4329], ["Si", 0.5, 0.3333, 0.4329], ["Si", 0.6667, 0.6667, 0.4329], ["Si", 0.8333, 0.0, 0.4329], ["Si", 0.6667, 0.1667, 0.4329], ["Si", 0.8333, 0.5, 0.4329], ["Si", 0.0, 0.8333, 0.4329], ["Si", 0.0, 0.3333, 0.4329], ["C", 1.0, 0.5, 0.4193], ["C", 0.1667, 0.8333, 0.4193], ["C", 0.0, 0.0, 0.4193], ["C", 0.1667, 0.3333, 0.4193], ["C", 0.3333, 0.6667, 0.4193], ["C", 0.3333, 0.1667, 0.4193], ["C", 0.5, 0.5, 0.4193], ["C", 0.6667, 0.8333, 0.4193], ["C", 0.5, 1.0, 0.4193], ["C", 0.6667, 0.3333, 0.4193], ["C", 0.8333, 0.6667, 0.4193], ["C", 0.8333, 0.1667, 0.4193], ["Si", 1.0, 0.5, 0.378], ["Si", 0.1667, 0.8333, 0.378], ["Si", 0.0, 0.0, 0.378], ["Si", 0.1667, 0.3333, 0.378], ["Si", 0.3333, 0.6667, 0.378], ["Si", 0.3333, 0.1667, 0.378], ["Si", 0.5, 0.5, 0.378], ["Si", 0.6667, 0.8333, 0.378], ["Si", 0.5, 1.0, 0.378], ["Si", 0.6667, 0.3333, 0.378], ["Si", 0.8333, 0.6667, 0.378], ["Si", 0.8333, 0.1667, 0.378], ["C", 0.1667, 0.6667, 0.3642], ["C", 0.3333, 0.0, 0.3642], ["C", 0.1667, 0.1667, 0.3642], ["C", 0.3333, 0.5, 0.3642], ["C", 0.5, 0.8333, 0.3642], ["C", 0.5, 0.3333, 0.3642], ["C", 0.6667, 0.6667, 0.3642], ["C", 0.8333, 0.0, 0.3642], ["C", 0.6667, 0.1667, 0.3642], ["C", 0.8333, 0.5, 0.3642], ["C", 0.0, 0.8333, 0.3642], ["C", 0.0, 0.3333, 0.3642], ["H", 0.1667, 0.6667, 0.3409], ["H", 0.3333, 0.0, 0.3409], ["H", 0.1667, 0.1667, 0.3409], ["H", 0.3333, 0.5, 0.3409], ["H", 0.5, 0.8333, 0.3409], ["H", 0.5, 0.3333, 0.3409], ["H", 0.6667, 0.6667, 0.3409], ["H", 0.8333, 0.0, 0.3409], ["H", 0.6667, 0.1667, 0.3409], ["H", 0.8333, 0.5, 0.3409], ["H", 0.0, 0.8333, 0.3409], ["H", 0.0, 0.3333, 0.3409], ["Si", 0.0072, 0.5003, 0.0001], ["Si", 0.1653, 0.8283, 0.9986], ["Si", 0.0026, 0.9984, 0.9989], ["Si", 0.1625, 0.3263, 0.9979], ["Si", 0.339, 0.6712, 0.9975], ["Si", 0.3363, 0.1632, 1.0], ["Si", 0.5008, 0.4994, 0.9997], ["Si", 0.6695, 0.8344, 0.0001], ["Si", 0.5021, 0.0012, 0.9997], ["Si", 0.6738, 0.3376, 0.0], ["Si", 0.8341, 0.6683, 0.0025], ["Si", 0.8329, 0.1654, 0.9996], ["C", 0.1718, 0.666, 0.0132], ["C", 0.3336, 0.9967, 0.0134], ["C", 0.169, 0.1652, 0.0128], ["C", 0.3314, 0.4983, 0.0113], ["C", 0.503, 0.8345, 0.0134], ["C", 0.5036, 0.3333, 0.0133], ["C", 0.6656, 0.6665, 0.0142], ["C", 0.8361, 0.0003, 0.0133], ["C", 0.6686, 0.1687, 0.0132], ["C", 0.839, 0.502, 0.0139], ["C", 0.0016, 0.834, 0.0139], ["C", 0.0004, 0.3309, 0.0133], ["Si", 0.1681, 0.6667, 0.0544], ["Si", 0.3331, 0.9991, 0.0545], ["Si", 0.1669, 0.1664, 0.0544], ["Si", 0.3323, 0.4996, 0.0539], ["Si", 0.5, 0.8332, 0.0546], ["Si", 0.5006, 0.3332, 0.0547], ["Si", 0.666, 0.6668, 0.0552], ["Si", 0.8339, 0.0001, 0.0547], ["Si", 0.6669, 0.167, 0.0547], ["Si", 0.8345, 0.5001, 0.0551], ["Si", 0.0007, 0.8341, 0.0549], ["Si", 0.0003, 0.3329, 0.0546], ["C", 0.1667, 0.5, 0.0685], ["C", 0.3333, 0.8333, 0.0685], ["C", 0.1667, 1.0, 0.0685], ["C", 0.3333, 0.3333, 0.0685], ["C", 0.5, 0.6667, 0.0685], ["C", 0.5, 0.1667, 0.0685], ["C", 0.6667, 0.5, 0.0685], ["C", 0.8333, 0.8333, 0.0685], ["C", 0.6667, 1.0, 0.0685], ["C", 0.8333, 0.3333, 0.0685], ["C", 0.0, 0.6667, 0.0685], ["C", 0.0, 0.1667, 0.0685], ["Si", 0.1667, 0.5, 0.1098], ["Si", 0.3333, 0.8333, 0.1098], ["Si", 0.1667, 1.0, 0.1098], ["Si", 0.3333, 0.3333, 0.1098], ["Si", 0.5, 0.6667, 0.1098], ["Si", 0.5, 0.1667, 0.1098], ["Si", 0.6667, 0.5, 0.1098], ["Si", 0.8333, 0.8333, 0.1098], ["Si", 0.6667, 1.0, 0.1098], ["Si", 0.8333, 0.3333, 0.1098], ["Si", 0.0, 0.6667, 0.1098], ["Si", 0.0, 0.1667, 0.1098], ["C", 0.1667, 0.6667, 0.1236], ["C", 0.3333, 0.0, 0.1236], ["C", 0.1667, 0.1667, 0.1236], ["C", 0.3333, 0.5, 0.1236], ["C", 0.5, 0.8333, 0.1236], ["C", 0.5, 0.3333, 0.1236], ["C", 0.6667, 0.6667, 0.1236], ["C", 0.8333, 0.0, 0.1236], ["C", 0.6667, 0.1667, 0.1236], ["C", 0.8333, 0.5, 0.1236], ["C", 0.0, 0.8333, 0.1236], ["C", 0.0, 0.3333, 0.1236], ["Si", 0.1667, 0.6667, 0.1647], ["Si", 0.3333, 0.0, 0.1647], ["Si", 0.1667, 0.1667, 0.1647], ["Si", 0.3333, 0.5, 0.1647], ["Si", 0.5, 0.8333, 0.1647], ["Si", 0.5, 0.3333, 0.1647], ["Si", 0.6667, 0.6667, 0.1647], ["Si", 0.8333, 0.0, 0.1647], ["Si", 0.6667, 0.1667, 0.1647], ["Si", 0.8333, 0.5, 0.1647], ["Si", 0.0, 0.8333, 0.1647], ["Si", 0.0, 0.3333, 0.1647], ["C", 1.0, 0.5, 0.1783], ["C", 0.1667, 0.8333, 0.1783], ["C", 0.0, 0.0, 0.1783], ["C", 0.1667, 0.3333, 0.1783], ["C", 0.3333, 0.6667, 0.1783], ["C", 0.3333, 0.1667, 0.1783], ["C", 0.5, 0.5, 0.1783], ["C", 0.6667, 0.8333, 0.1783], ["C", 0.5, 1.0, 0.1783], ["C", 0.6667, 0.3333, 0.1783], ["C", 0.8333, 0.6667, 0.1783], ["C", 0.8333, 0.1667, 0.1783], ["Si", 1.0, 0.5, 0.2196], ["Si", 0.1667, 0.8333, 0.2196], ["Si", 0.0, 0.0, 0.2196], ["Si", 0.1667, 0.3333, 0.2196], ["Si", 0.3333, 0.6667, 0.2196], ["Si", 0.3333, 0.1667, 0.2196], ["Si", 0.5, 0.5, 0.2196], ["Si", 0.6667, 0.8333, 0.2196], ["Si", 0.5, 1.0, 0.2196], ["Si", 0.6667, 0.3333, 0.2196], ["Si", 0.8333, 0.6667, 0.2196], ["Si", 0.8333, 0.1667, 0.2196], ["C", 0.1667, 0.6667, 0.2334], ["C", 0.3333, 0.0, 0.2334], ["C", 0.1667, 0.1667, 0.2334], ["C", 0.3333, 0.5, 0.2334], ["C", 0.5, 0.8333, 0.2334], ["C", 0.5, 0.3333, 0.2334], ["C", 0.6667, 0.6667, 0.2334], ["C", 0.8333, 0.0, 0.2334], ["C", 0.6667, 0.1667, 0.2334], ["C", 0.8333, 0.5, 0.2334], ["C", 0.0, 0.8333, 0.2334], ["C", 0.0, 0.3333, 0.2334], ["H", 0.1667, 0.6667, 0.2567], ["H", 0.3333, 0.0, 0.2567], ["H", 0.1667, 0.1667, 0.2567], ["H", 0.3333, 0.5, 0.2567], ["H", 0.5, 0.8333, 0.2567], ["H", 0.5, 0.3333, 0.2567], ["H", 0.6667, 0.6667, 0.2567], ["H", 0.8333, 0.0, 0.2567], ["H", 0.6667, 0.1667, 0.2567], ["H", 0.8333, 0.5, 0.2567], ["H", 0.0, 0.8333, 0.2567], ["H", 0.0, 0.3333, 0.2567], ["Sr", 0.8663, 0.8275, 0.7992], ["O", 0.5199, 0.4332, 0.7401], ["O", 0.8505, 0.9776, 0.8432], ["Hf", 0.8308, 0.9944, 0.7353], ["Sr", 0.0098, 0.1825, 0.6666], ["Hf", 0.1903, 0.68, 0.664], ["Sr", 0.6317, 0.268, 0.7537], ["O", 0.0277, 0.0113, 0.6349], ["O", 0.5779, 0.7368, 0.9118], ["O", 0.9785, 0.1982, 0.7225], ["O", 0.6694, 0.5149, 0.9183], ["O", 0.378, 0.0494, 0.7654], ["O", 0.6296, 0.6579, 0.7727], ["O", 0.1505, 0.8138, 0.9642], ["O", 0.2652, 0.2481, 0.7787], ["O", 0.9223, 0.7115, 0.9137], ["Sr", 0.8094, 0.4659, 0.6655], ["Hf", 0.0754, 0.1082, 0.8478], ["O", 0.0075, 0.4982, 0.9641], ["O", 0.3586, 0.6895, 0.9614], ["O", 0.8637, 0.9434, 0.9121], ["Hf", 0.7521, 0.7436, 0.9331], ["O", 0.8246, 0.6657, 0.9666], ["Hf", 0.6726, 0.3153, 0.8286], ["O", 0.6889, 0.358, 0.9634], ["Hf", 0.4382, 0.4672, 0.7809], ["Sr", 0.3935, 0.1514, 0.6581], ["O", 0.308, 0.3058, 0.6772], ["Hf", 0.3389, 0.4832, 0.6598], ["O", 0.0194, 0.5242, 0.6346], ["Sr", 0.2534, 0.2572, 0.7266], ["O", 0.8345, 0.5034, 0.7429], ["O", 0.3496, 0.1643, 0.9643], ["O", 0.5317, 0.3387, 0.7985], ["Hf", 0.7142, 0.88, 0.8774], ["O", 0.8638, 0.4876, 0.8448], ["Sr", 0.4512, 0.7012, 0.7299], ["O", 0.4996, 0.6582, 0.6822], ["O", 0.1604, 0.5523, 0.8655], ["Sr", 0.0574, 0.2931, 0.7876], ["O", 0.8651, 0.0362, 0.7779], ["O", 0.5284, 0.8416, 0.8535], ["Hf", 0.9639, 0.3693, 0.8693], ["O", 0.0137, 0.2772, 0.903], ["Sr", 0.6816, 0.0206, 0.8116], ["Hf", 0.7848, 0.5607, 0.8784], ["Hf", 0.6866, 0.7227, 0.6629], ["O", 0.1356, 0.3026, 0.9621], ["O", 0.3347, 0.815, 0.6982], ["Hf", 0.4981, 0.3305, 0.9401], ["O", 0.8215, 0.6762, 0.6353], ["O", 0.5113, 0.0024, 0.9642], ["O", 0.4819, 0.0003, 0.6335], ["O", 0.7506, 0.7177, 0.866], ["Hf", 0.9622, 0.1409, 0.9373], ["O", 0.3281, 0.6568, 0.633], ["O", 0.7287, 0.1994, 0.8579], ["O", 0.5963, 0.4043, 0.8605], ["O", 0.8261, 0.1722, 0.6355], ["Sr", 0.2597, 0.491, 0.9244], ["O", 0.831, 0.1593, 0.9637], ["Sr", 0.05, 0.4829, 0.7264], ["O", 0.7405, 0.6169, 0.6928], ["Hf", 0.8726, 0.5306, 0.9403], ["Hf", 0.3656, 0.9883, 0.7224], ["O", 0.6274, 0.3171, 0.6332], ["O", 0.6309, 0.9572, 0.7324], ["O", 0.0312, 0.271, 0.8395], ["Hf", 0.3596, 0.6233, 0.8506], ["O", 0.7597, 0.2611, 0.7959], ["O", 0.3698, 0.5597, 0.8116], ["O", 0.878, 0.4478, 0.9018], ["Hf", 0.3266, 0.1332, 0.8037], ["Hf", 0.5064, 0.8649, 0.935], ["O", 0.3915, 0.4948, 0.8738], ["O", 0.5299, 0.1417, 0.7023], ["O", 0.2755, 0.4823, 0.7543], ["O", 0.1895, 0.5041, 0.6836], ["O", 0.3795, 0.8866, 0.9049], ["Sr", 0.6182, 0.9893, 0.6721], ["O", 0.5138, 0.525, 0.6327], ["O", 0.1769, 0.1047, 0.8823], ["O", 0.0307, 0.6414, 0.69], ["Sr", 0.0095, 0.854, 0.6807], ["O", 0.6724, 0.8333, 0.9638], ["O", 0.0009, 0.0007, 0.9627], ["Sr", 0.1863, 0.9564, 0.9248], ["O", 0.4822, 0.1929, 0.9015], ["O", 0.1819, 0.3463, 0.6308], ["Hf", 0.7298, 0.6067, 0.7364], ["O", 0.225, 0.0262, 0.7048], ["O", 0.1734, 0.831, 0.6361], ["Hf", 0.5256, 0.0579, 0.8795], ["O", 0.5041, 0.4947, 0.964], ["O", 0.4691, 0.1092, 0.8362], ["O", 0.3428, 0.3267, 0.9171], ["O", 0.6591, 0.0153, 0.9037], ["O", 0.2906, 0.2535, 0.8357], ["O", 0.8727, 0.8265, 0.7399], ["Hf", 0.3858, 0.3013, 0.8757], ["O", 0.6617, 0.8425, 0.632], ["O", 0.1144, 0.9953, 0.8161], ["O", 0.8039, 0.912, 0.6859]]}, "structure_after_r2scan": {"lattice_angstrom": [[9.228, 5.328, 0.0], [-9.228, 5.328, 0.0], [0.0, 0.0, 45.855]], "sites_fractional": [["Si", 0.0023, 0.5034, 0.5992], ["Si", 0.1641, 0.8316, 0.6001], ["Si", 0.0015, 0.9995, 0.5999], ["Si", 0.1669, 0.3383, 0.596], ["Si", 0.3333, 0.6676, 0.5975], ["Si", 0.3306, 0.1691, 0.5879], ["Si", 0.5023, 0.5074, 0.597], ["Si", 0.6661, 0.8379, 0.5972], ["Si", 0.4989, 0.0008, 0.599], ["Si", 0.6592, 0.3279, 0.5988], ["Si", 0.8308, 0.6684, 0.5993], ["Si", 0.8304, 0.1685, 0.6003], ["C", 0.1673, 0.6694, 0.5844], ["C", 0.3302, 0.0001, 0.5847], ["C", 0.163, 0.1676, 0.5833], ["C", 0.3349, 0.503, 0.5831], ["C", 0.4983, 0.8352, 0.584], ["C", 0.4988, 0.3374, 0.5834], ["C", 0.6682, 0.6707, 0.5837], ["C", 0.8359, 0.0038, 0.5852], ["C", 0.6646, 0.1662, 0.5844], ["C", 0.8304, 0.4993, 0.5862], ["C", 0.9996, 0.8328, 0.5854], ["C", 0.9977, 0.335, 0.5847], ["Si", 0.1662, 0.6669, 0.5432], ["Si", 0.3325, 0.9987, 0.5422], ["Si", 0.1648, 0.1663, 0.5416], ["Si", 0.3339, 0.5014, 0.5424], ["Si", 0.5, 0.8338, 0.543], ["Si", 0.5006, 0.3348, 0.5417], ["Si", 0.6672, 0.6678, 0.5428], ["Si", 0.8339, 0.0006, 0.5437], ["Si", 0.6672, 0.1663, 0.5434], ["Si", 0.8332, 0.4995, 0.5439], ["Si", 0.9992, 0.8323, 0.5437], ["Si", 0.9988, 0.3337, 0.5434], ["C", 0.1667, 0.5, 0.5291], ["C", 0.3333, 0.8333, 0.5291], ["C", 0.1667, 1.0, 0.5291], ["C", 0.3333, 0.3333, 0.5291], ["C", 0.5, 0.6667, 0.5291], ["C", 0.5, 0.1667, 0.5291], ["C", 0.6667, 0.5, 0.5291], ["C", 0.8333, 0.8333, 0.5291], ["C", 0.6667, 1.0, 0.5291], ["C", 0.8333, 0.3333, 0.5291], ["C", 0.0, 0.6667, 0.5291], ["C", 0.0, 0.1667, 0.5291], ["Si", 0.1667, 0.5, 0.4878], ["Si", 0.3333, 0.8333, 0.4878], ["Si", 0.1667, 1.0, 0.4878], ["Si", 0.3333, 0.3333, 0.4878], ["Si", 0.5, 0.6667, 0.4878], ["Si", 0.5, 0.1667, 0.4878], ["Si", 0.6667, 0.5, 0.4878], ["Si", 0.8333, 0.8333, 0.4878], ["Si", 0.6667, 1.0, 0.4878], ["Si", 0.8333, 0.3333, 0.4878], ["Si", 0.0, 0.6667, 0.4878], ["Si", 0.0, 0.1667, 0.4878], ["C", 0.1667, 0.6667, 0.4741], ["C", 0.3333, 0.0, 0.4741], ["C", 0.1667, 0.1667, 0.4741], ["C", 0.3333, 0.5, 0.4741], ["C", 0.5, 0.8333, 0.4741], ["C", 0.5, 0.3333, 0.4741], ["C", 0.6667, 0.6667, 0.4741], ["C", 0.8333, 0.0, 0.4741], ["C", 0.6667, 0.1667, 0.4741], ["C", 0.8333, 0.5, 0.4741], ["C", 0.0, 0.8333, 0.4741], ["C", 0.0, 0.3333, 0.4741], ["Si", 0.1667, 0.6667, 0.4329], ["Si", 0.3333, 0.0, 0.4329], ["Si", 0.1667, 0.1667, 0.4329], ["Si", 0.3333, 0.5, 0.4329], ["Si", 0.5, 0.8333, 0.4329], ["Si", 0.5, 0.3333, 0.4329], ["Si", 0.6667, 0.6667, 0.4329], ["Si", 0.8333, 0.0, 0.4329], ["Si", 0.6667, 0.1667, 0.4329], ["Si", 0.8333, 0.5, 0.4329], ["Si", 0.0, 0.8333, 0.4329], ["Si", 0.0, 0.3333, 0.4329], ["C", 1.0, 0.5, 0.4193], ["C", 0.1667, 0.8333, 0.4193], ["C", 0.0, 0.0, 0.4193], ["C", 0.1667, 0.3333, 0.4193], ["C", 0.3333, 0.6667, 0.4193], ["C", 0.3333, 0.1667, 0.4193], ["C", 0.5, 0.5, 0.4193], ["C", 0.6667, 0.8333, 0.4193], ["C", 0.5, 1.0, 0.4193], ["C", 0.6667, 0.3333, 0.4193], ["C", 0.8333, 0.6667, 0.4193], ["C", 0.8333, 0.1667, 0.4193], ["Si", 1.0, 0.5, 0.378], ["Si", 0.1667, 0.8333, 0.378], ["Si", 0.0, 0.0, 0.378], ["Si", 0.1667, 0.3333, 0.378], ["Si", 0.3333, 0.6667, 0.378], ["Si", 0.3333, 0.1667, 0.378], ["Si", 0.5, 0.5, 0.378], ["Si", 0.6667, 0.8333, 0.378], ["Si", 0.5, 1.0, 0.378], ["Si", 0.6667, 0.3333, 0.378], ["Si", 0.8333, 0.6667, 0.378], ["Si", 0.8333, 0.1667, 0.378], ["C", 0.1667, 0.6667, 0.3642], ["C", 0.3333, 0.0, 0.3642], ["C", 0.1667, 0.1667, 0.3642], ["C", 0.3333, 0.5, 0.3642], ["C", 0.5, 0.8333, 0.3642], ["C", 0.5, 0.3333, 0.3642], ["C", 0.6667, 0.6667, 0.3642], ["C", 0.8333, 0.0, 0.3642], ["C", 0.6667, 0.1667, 0.3642], ["C", 0.8333, 0.5, 0.3642], ["C", 0.0, 0.8333, 0.3642], ["C", 0.0, 0.3333, 0.3642], ["H", 0.1667, 0.6667, 0.3409], ["H", 0.3333, 0.0, 0.3409], ["H", 0.1667, 0.1667, 0.3409], ["H", 0.3333, 0.5, 0.3409], ["H", 0.5, 0.8333, 0.3409], ["H", 0.5, 0.3333, 0.3409], ["H", 0.6667, 0.6667, 0.3409], ["H", 0.8333, 0.0, 0.3409], ["H", 0.6667, 0.1667, 0.3409], ["H", 0.8333, 0.5, 0.3409], ["H", 0.0, 0.8333, 0.3409], ["H", 0.0, 0.3333, 0.3409], ["Si", 0.005, 0.4985, 0.0004], ["Si", 0.1645, 0.8268, 0.999], ["Si", 0.0018, 0.997, 0.9994], ["Si", 0.1609, 0.3246, 0.9983], ["Si", 0.3366, 0.6684, 0.9981], ["Si", 0.3339, 0.1607, 0.0004], ["Si", 0.4992, 0.4966, 0.9995], ["Si", 0.6677, 0.8316, 0.0002], ["Si", 0.5004, 0.9989, 0.0001], ["Si", 0.6711, 0.3342, 0.0004], ["Si", 0.8327, 0.666, 0.0023], ["Si", 0.8315, 0.163, 0.0], ["C", 0.17, 0.6641, 0.0135], ["C", 0.3325, 0.9952, 0.0137], ["C", 0.1678, 0.1639, 0.0132], ["C", 0.3304, 0.4963, 0.0114], ["C", 0.5017, 0.8324, 0.0135], ["C", 0.5016, 0.3312, 0.0134], ["C", 0.6644, 0.6641, 0.0141], ["C", 0.8346, 0.998, 0.0134], ["C", 0.6674, 0.1664, 0.0134], ["C", 0.8369, 0.4999, 0.014], ["C", 0.0001, 0.8319, 0.0139], ["C", 0.999, 0.3294, 0.0134], ["Si", 0.1677, 0.6663, 0.0545], ["Si", 0.3328, 0.9987, 0.0546], ["Si", 0.1667, 0.1661, 0.0545], ["Si", 0.3321, 0.4991, 0.0539], ["Si", 0.4998, 0.8328, 0.0546], ["Si", 0.5003, 0.3328, 0.0547], ["Si", 0.6657, 0.6662, 0.0551], ["Si", 0.8336, 0.9995, 0.0547], ["Si", 0.6667, 0.1667, 0.0548], ["Si", 0.8341, 0.4998, 0.0551], ["Si", 0.0003, 0.8336, 0.0549], ["Si", 0.0, 0.3326, 0.0546], ["C", 0.1667, 0.5, 0.0685], ["C", 0.3333, 0.8333, 0.0685], ["C", 0.1667, 1.0, 0.0685], ["C", 0.3333, 0.3333, 0.0685], ["C", 0.5, 0.6667, 0.0685], ["C", 0.5, 0.1667, 0.0685], ["C", 0.6667, 0.5, 0.0685], ["C", 0.8333, 0.8333, 0.0685], ["C", 0.6667, 1.0, 0.0685], ["C", 0.8333, 0.3333, 0.0685], ["C", 0.0, 0.6667, 0.0685], ["C", 0.0, 0.1667, 0.0685], ["Si", 0.1667, 0.5, 0.1098], ["Si", 0.3333, 0.8333, 0.1098], ["Si", 0.1667, 1.0, 0.1098], ["Si", 0.3333, 0.3333, 0.1098], ["Si", 0.5, 0.6667, 0.1098], ["Si", 0.5, 0.1667, 0.1098], ["Si", 0.6667, 0.5, 0.1098], ["Si", 0.8333, 0.8333, 0.1098], ["Si", 0.6667, 1.0, 0.1098], ["Si", 0.8333, 0.3333, 0.1098], ["Si", 0.0, 0.6667, 0.1098], ["Si", 0.0, 0.1667, 0.1098], ["C", 0.1667, 0.6667, 0.1236], ["C", 0.3333, 0.0, 0.1236], ["C", 0.1667, 0.1667, 0.1236], ["C", 0.3333, 0.5, 0.1236], ["C", 0.5, 0.8333, 0.1236], ["C", 0.5, 0.3333, 0.1236], ["C", 0.6667, 0.6667, 0.1236], ["C", 0.8333, 0.0, 0.1236], ["C", 0.6667, 0.1667, 0.1236], ["C", 0.8333, 0.5, 0.1236], ["C", 0.0, 0.8333, 0.1236], ["C", 0.0, 0.3333, 0.1236], ["Si", 0.1667, 0.6667, 0.1647], ["Si", 0.3333, 0.0, 0.1647], ["Si", 0.1667, 0.1667, 0.1647], ["Si", 0.3333, 0.5, 0.1647], ["Si", 0.5, 0.8333, 0.1647], ["Si", 0.5, 0.3333, 0.1647], ["Si", 0.6667, 0.6667, 0.1647], ["Si", 0.8333, 0.0, 0.1647], ["Si", 0.6667, 0.1667, 0.1647], ["Si", 0.8333, 0.5, 0.1647], ["Si", 0.0, 0.8333, 0.1647], ["Si", 0.0, 0.3333, 0.1647], ["C", 1.0, 0.5, 0.1783], ["C", 0.1667, 0.8333, 0.1783], ["C", 0.0, 0.0, 0.1783], ["C", 0.1667, 0.3333, 0.1783], ["C", 0.3333, 0.6667, 0.1783], ["C", 0.3333, 0.1667, 0.1783], ["C", 0.5, 0.5, 0.1783], ["C", 0.6667, 0.8333, 0.1783], ["C", 0.5, 1.0, 0.1783], ["C", 0.6667, 0.3333, 0.1783], ["C", 0.8333, 0.6667, 0.1783], ["C", 0.8333, 0.1667, 0.1783], ["Si", 1.0, 0.5, 0.2196], ["Si", 0.1667, 0.8333, 0.2196], ["Si", 0.0, 0.0, 0.2196], ["Si", 0.1667, 0.3333, 0.2196], ["Si", 0.3333, 0.6667, 0.2196], ["Si", 0.3333, 0.1667, 0.2196], ["Si", 0.5, 0.5, 0.2196], ["Si", 0.6667, 0.8333, 0.2196], ["Si", 0.5, 1.0, 0.2196], ["Si", 0.6667, 0.3333, 0.2196], ["Si", 0.8333, 0.6667, 0.2196], ["Si", 0.8333, 0.1667, 0.2196], ["C", 0.1667, 0.6667, 0.2334], ["C", 0.3333, 0.0, 0.2334], ["C", 0.1667, 0.1667, 0.2334], ["C", 0.3333, 0.5, 0.2334], ["C", 0.5, 0.8333, 0.2334], ["C", 0.5, 0.3333, 0.2334], ["C", 0.6667, 0.6667, 0.2334], ["C", 0.8333, 0.0, 0.2334], ["C", 0.6667, 0.1667, 0.2334], ["C", 0.8333, 0.5, 0.2334], ["C", 0.0, 0.8333, 0.2334], ["C", 0.0, 0.3333, 0.2334], ["H", 0.1667, 0.6667, 0.2567], ["H", 0.3333, 0.0, 0.2567], ["H", 0.1667, 0.1667, 0.2567], ["H", 0.3333, 0.5, 0.2567], ["H", 0.5, 0.8333, 0.2567], ["H", 0.5, 0.3333, 0.2567], ["H", 0.6667, 0.6667, 0.2567], ["H", 0.8333, 0.0, 0.2567], ["H", 0.6667, 0.1667, 0.2567], ["H", 0.8333, 0.5, 0.2567], ["H", 0.0, 0.8333, 0.2567], ["H", 0.0, 0.3333, 0.2567], ["Sr", 0.8652, 0.8172, 0.798], ["O", 0.5149, 0.4205, 0.74], ["O", 0.8438, 0.9621, 0.8438], ["Hf", 0.8282, 0.9855, 0.7347], ["Sr", 0.0077, 0.1777, 0.6661], ["Hf", 0.1859, 0.6735, 0.6636], ["Sr", 0.6263, 0.2573, 0.7539], ["O", 0.027, 0.0093, 0.6348], ["O", 0.5648, 0.7267, 0.9122], ["O", 0.9755, 0.1905, 0.7225], ["O", 0.663, 0.5026, 0.9183], ["O", 0.3703, 0.0362, 0.7651], ["O", 0.6243, 0.6448, 0.7727], ["O", 0.1522, 0.8118, 0.9647], ["O", 0.2594, 0.2368, 0.7785], ["O", 0.9143, 0.6999, 0.9136], ["Sr", 0.8063, 0.4566, 0.6653], ["Hf", 0.0686, 0.0961, 0.8474], ["O", 0.0039, 0.4956, 0.9644], ["O", 0.3549, 0.6843, 0.962], ["O", 0.8529, 0.9322, 0.9133], ["Hf", 0.7381, 0.7279, 0.933], ["O", 0.8217, 0.6602, 0.9663], ["Hf", 0.666, 0.3046, 0.829], ["O", 0.6833, 0.3509, 0.9637], ["Hf", 0.4326, 0.456, 0.7809], ["Sr", 0.3922, 0.1462, 0.6581], ["O", 0.3045, 0.2996, 0.677], ["Hf", 0.3354, 0.4773, 0.6598], ["O", 0.0169, 0.52, 0.6347], ["Sr", 0.2497, 0.2499, 0.7264], ["O", 0.8294, 0.4944, 0.7433], ["O", 0.3447, 0.1596, 0.9648], ["O", 0.5253, 0.3276, 0.7986], ["Hf", 0.7068, 0.8715, 0.8783], ["O", 0.8563, 0.4768, 0.8446], ["Sr", 0.4476, 0.694, 0.73], ["O", 0.4964, 0.6496, 0.6827], ["O", 0.1526, 0.5415, 0.8649], ["Sr", 0.0531, 0.2819, 0.7875], ["O", 0.8633, 0.0261, 0.7776], ["O", 0.5204, 0.8338, 0.854], ["Hf", 0.9562, 0.3579, 0.8696], ["O", 0.0088, 0.2705, 0.9031], ["Sr", 0.6813, 0.0115, 0.8121], ["Hf", 0.7794, 0.5503, 0.8787], ["Hf", 0.6817, 0.713, 0.6627], ["O", 0.133, 0.3003, 0.9624], ["O", 0.3304, 0.8065, 0.6985], ["Hf", 0.4917, 0.3199, 0.9401], ["O", 0.8209, 0.6724, 0.6354], ["O", 0.5091, 0.9992, 0.9646], ["O", 0.4804, 0.9967, 0.6337], ["O", 0.7387, 0.706, 0.8689], ["Hf", 0.9603, 0.1355, 0.938], ["O", 0.327, 0.6531, 0.6334], ["O", 0.7212, 0.1883, 0.858], ["O", 0.5897, 0.3937, 0.8608], ["O", 0.8244, 0.1702, 0.6358], ["Sr", 0.2577, 0.4867, 0.9248], ["O", 0.8292, 0.1543, 0.964], ["Sr", 0.0486, 0.4773, 0.7265], ["O", 0.7358, 0.6072, 0.6926], ["Hf", 0.8656, 0.5204, 0.9406], ["Hf", 0.36, 0.9792, 0.722], ["O", 0.6237, 0.3128, 0.6332], ["O", 0.6293, 0.9488, 0.7328], ["O", 0.0202, 0.2559, 0.8394], ["Hf", 0.3524, 0.6146, 0.8504], ["O", 0.7522, 0.2493, 0.7962], ["O", 0.3655, 0.5492, 0.8117], ["O", 0.8716, 0.4369, 0.9019], ["Hf", 0.3209, 0.1216, 0.8036], ["Hf", 0.5004, 0.8595, 0.9359], ["O", 0.3838, 0.4857, 0.8733], ["O", 0.5255, 0.1334, 0.7025], ["O", 0.2725, 0.4741, 0.7544], ["O", 0.1855, 0.4974, 0.6835], ["O", 0.3709, 0.8779, 0.9055], ["Sr", 0.6176, 0.9844, 0.6716], ["O", 0.5117, 0.5208, 0.6329], ["O", 0.1666, 0.0971, 0.8827], ["O", 0.0276, 0.6354, 0.69], ["Sr", 0.0069, 0.8475, 0.679], ["O", 0.6678, 0.8267, 0.9639], ["O", 0.0025, 0.0005, 0.9633], ["Sr", 0.1726, 0.9452, 0.925], ["O", 0.4742, 0.1831, 0.9015], ["O", 0.1786, 0.3422, 0.6309], ["Hf", 0.7235, 0.5952, 0.7361], ["O", 0.2206, 0.0179, 0.7044], ["O", 0.1717, 0.8279, 0.6363], ["Hf", 0.5156, 0.0444, 0.8796], ["O", 0.5031, 0.4903, 0.9637], ["O", 0.4597, 0.0979, 0.8363], ["O", 0.3386, 0.3205, 0.917], ["O", 0.6509, 0.008, 0.9042], ["O", 0.2832, 0.2412, 0.8355], ["O", 0.8661, 0.8152, 0.7402], ["Hf", 0.3787, 0.2924, 0.8757], ["O", 0.6604, 0.8384, 0.6325], ["O", 0.1098, 0.9823, 0.8161], ["O", 0.8011, 0.9035, 0.6862]]}, "definitions": "The barrier for holes is the channel's valence edge less the insulator's, and that for electrons is the insulator's conduction edge less the channel's. By our own rule, the glass's valence edge passes over one filled level for every 20 anions, which in oxides usually puts it 0.2 to 0.7 eV under the highest, and with nitrogen can put it further. Its conduction edge passes over up to as many empty levels that are spread over fewer than ten atoms.", "run_times": ["r²SCAN and HSE06 on the channel's crystal (8 atoms): 8 s on 16 vCPUs (Intel Xeon).", "melt, quench and vibrations of the glass with PET-MAD, 6 runs (104 atoms): 1,737 to 2,028 s each on 4 vCPUs (AMD EPYC).", "r²SCAN relaxation of the glass in the DFT code, 6 runs (104 atoms): 332 to 779 s each on 16 vCPUs (Intel Xeon).", "levels of the glass in the DFT code, once with HSE06 and twice with dielectric-dependent PBE0, 6 runs (104 atoms): 710 to 1,059 s each on 16 vCPUs (Intel Xeon).", "melt and quench of the insulator on the channel with PET-MAD, 10 runs (271 atoms): 1,146 to 1,581 s each on 16 vCPUs (AMD EPYC).", "r²SCAN relaxation of the stack in the DFT code, 10 runs (367 atoms): 189 to 1,115 s each on 16 vCPUs (Intel Xeon)."]}